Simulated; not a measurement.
{"material": "amorphous Ta₆₁Zr₂₆N₁₃", "nominal_atomic_percent": {"N": 13.0, "Ta": 61.0, "Zr": 26.0}, "how_its_cells_were_made": "The learned potential PET-MAD-S 1.6 cooled 6 melts of about 100 atoms (starting temperature 4400 to 4500 K) at 99 to 300 K/ps, with its pressure corrected to DFT's, to 45% of their starting temperature, and then to 300 K in a few ps. VASP, in r²SCAN at one k-point, without spin, then relaxed each glass's atoms and volume at 0 K. Springs keep nitrogen atoms from pairing while a cell is hot, so a real melt might lose that nitrogen as gas. So fast a quench leaves more disorder than a real glass has, and the composition may really crystallise or unmix.", "cell": "Number 1 of 6. One cell's values scatter about the glass's.", "atoms_in_the_cell": {"N": 13, "Ta": 61, "Zr": 26}, "structure": {"method": "A learned potential's quench, relaxed in r²SCAN by VASP.", "cubic_cell_side_angstrom": 12.191, "positions_angstrom": {"N": [[2.51, 6.05, 1.44], [6.28, 1.43, 2.4], [9.21, 8.32, 3.24], [3.62, 1.42, 7.71], [10.58, 0.19, 6.54], [10.05, 8.41, 6.42], [4.02, 6.44, 4.28], [9.35, 4.37, 1.56], [5.84, 6.22, 1.58], [2.72, 7.85, 9.69], [4.42, 11.37, 9.83], [1.84, 1.48, 4.97], [6.37, 6.46, 9.61]], "Ta": [[7.4, 4.93, 1.06], [10.57, 11.72, 0.55], [9.02, 12.02, 8.02], [2.59, 9.84, 2.4], [4.37, 0.09, 1.88], [0.06, 0.41, 5.16], [8.07, 0.38, 10.91], [1.29, 4.72, 0.45], [5.39, 0.68, 6.92], [1.33, 10.16, 5.82], [4.33, 9.26, 9.92], [7.42, 5.81, 5.4], [2.92, 10.89, 11.63], [10.47, 10.61, 10.27], [6.87, 5.13, 7.98], [0.37, 9.66, 0.24], [4.71, 2.75, 2.9], [11.05, 8.19, 4.36], [8.83, 0.86, 5.27], [1.32, 12.09, 1.46], [0.77, 3.18, 5.6], [9.21, 10.53, 3.43], [12.09, 3.6, 10.35], [8.33, 7.01, 9.99], [11.95, 5.72, 5.02], [2.78, 3.83, 10.49], [10.38, 10.44, 5.87], [7.9, 2.88, 3.1], [12.09, 2.06, 0.39], [3.04, 1.79, 0.05], [5.41, 7.87, 5.09], [11.62, 4.78, 7.76], [4.5, 10.26, 6.21], [4.51, 5.54, 6.17], [10.13, 8.62, 1.29], [6.37, 8.11, 7.93], [10.51, 3.01, 4.63], [4.53, 1.31, 9.8], [7.3, 10.71, 6.11], [12.12, 10.35, 3.1], [3.03, 12.07, 4.39], [9.3, 2.5, 0.49], [5.6, 11.7, 11.54], [8.3, 8.32, 5.19], [10.41, 1.32, 10.14], [10.61, 1.0, 2.74], [6.38, 10.99, 8.81], [9.36, 6.59, 7.36], [5.7, 5.18, 3.47], [6.06, 0.65, 4.3], [4.59, 3.46, 8.03], [1.96, 5.29, 6.97], [9.04, 9.25, 8.18], [11.03, 7.98, 10.39], [11.99, 11.38, 8.0], [5.03, 9.59, 0.73], [6.37, 3.14, 5.66], [2.1, 7.61, 4.79], [11.05, 1.93, 7.5], [3.57, 2.64, 5.47], [1.24, 9.4, 9.68]], "Zr": [[4.23, 4.78, 0.71], [9.06, 3.73, 6.64], [6.22, 2.22, 0.4], [1.1, 6.27, 9.77], [1.74, 2.32, 8.25], [4.09, 7.35, 2.32], [2.93, 11.51, 8.2], [9.36, 4.24, 9.73], [11.4, 4.03, 2.35], [7.32, 2.13, 8.57], [0.84, 0.22, 10.54], [2.53, 4.98, 3.56], [7.81, 9.61, 11.37], [7.24, 7.89, 2.28], [2.99, 8.08, 7.48], [5.89, 7.14, 11.7], [9.36, 6.0, 3.17], [10.37, 5.75, 0.03], [1.73, 2.24, 2.85], [4.2, 6.18, 9.32], [2.65, 7.67, 11.91], [6.29, 4.28, 10.53], [7.66, 12.04, 1.64], [5.6, 10.12, 3.52], [12.05, 7.96, 7.26], [0.6, 7.22, 2.15]]}}, "density": {"method": "The volume that VASP's r²SCAN gave after the learned potential's quench.", "known_error": "Against 31 measured amorphous metals it was 3% high on average, and its root-mean-square error in a change was 9%.", "g_per_cm3": 12.5}, "resistivity": {"method": "Calculated by the Kubo–Greenwood formula, in r²SCAN without spin, by our plane-wave PAW DFT code, at 500 eV on a shifted 3×3×3 mesh. The formula's delta function is broadened to a half-width of 0.1 eV at 1/e of its height. The conductivity is averaged over the axes. The structure is VASP's relaxed one, with no thermal motion, so the temperature enters only by the Fermi function. Spin–orbit coupling, localisation beyond the cell, and a real sample's impurities, voids and surfaces are left out.", "known_error": "It narrowly missed our bar on 93 measured amorphous metals with under 40% of Mn, Fe and Co. It was about 10% low on average, and the root-mean-square error of the logarithm was 26% (32% among films), against 53% for one constant. By a split made afterwards, the 71 that are based on transition metals give 21% against 28%, with 83% of clearly different pairs in the right order, where our bar is 85%. All ten that measure over 300 µΩ cm came out at 0.4 to 0.7 of that. Only one of the 93 held nitrogen, and none was a boride or phosphide of an early transition metal.", "at_300_k_microohm_cm": 175.0, "at_other_broadenings_microohm_cm": {"0.05 eV": 176.0, "0.2 eV": 175.0, "0.4 eV": 164.0}, "notes_on_the_results": {"cautions": ["Among the checked alloys that were calculated at 100 to 200 µΩ cm, one constant did as well as this method (22%), so a small difference from another such alloy may not be real."]}}, "density_of_states": {"method": "Our sums over the same levels, in r²SCAN without spin, by our plane-wave PAW DFT code, each broadened by exp(−x²/s²) with s = 0.15 eV, and counting both spins.", "known_error": "It wasn't checked against measurements. A measured Sommerfeld coefficient is larger than the bare one, by the electrons' coupling to vibrations and spins.", "at_the_fermi_level_per_ev_and_atom": 0.76}, "run_times": ["r²SCAN ground state and Kubo–Greenwood sums in our DFT code (100 atoms): 404 s on 16 vCPUs (AMD EPYC)."]}